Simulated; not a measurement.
{"formula": "Ca5PuN4", "space_group": "C2/m", "property": "refractive index and optical absorption", "method": {"name": "r²SCAN by independent particles, moved to HSE06's gap, without excitons, local fields, phonons or spin–orbit coupling", "program": "dft", "known_error": "In our test on PbTe, whose gap spin–orbit coupling nearly closes, this method falsely made it a solar cell of 28% efficiency."}, "notes": ["In a magnet one shift for all transitions is crude, and those within an ion's own shell, which colour many such crystals, are missing. Its magnetic order, with its orbitals, has less symmetry than the given structure, and so adds to any difference between polarisations. Domains, or warmth, would average that part out. With Pu, spin–orbit coupling could lower the edge by anything from almost nothing to about 1.2 eV, and no value from this spectrum is corrected for that. If p, d or f levels of Pu form a band edge, spin–orbit coupling mixes them, which can brighten a weak or forbidden transition, though not one that parity forbids, and can shrink the spread between polarisations. r²SCAN misplaces the f levels of Pu, so the transitions from or to them are unreliable.", "Spin–orbit coupling, which is left out, splits a partly filled f shell, and may change the gap and this spectrum markedly.", "The onsets share the error of HSE06's gap. We have no test on such magnets, and in our tests on four magnetic dioxides of actinides HSE06 missed the measured gap by 0.3 eV on average.", "The remaining notes are on the crystal's structure and ground state.", "A partly filled 5f shell has several states in r²SCAN, and a calculation can end in one that is up to 0.1 eV per atom above the lowest, with another gap and another ranking of the magnetic orders.", "r²SCAN puts the filled 5f levels of plutonium too high and the empty ones too low, so the real gap may be much wider than r²SCAN's.", "With spin–orbit coupling a gap in r²SCAN is usually too narrow, so it needn't be nearer the real one than the gap without.", "r²SCAN can choose the wrong magnetic order, or give one to a crystal that really has none."], "caution": "Some of these results are doubtful; see the notes after them.", "structure": {"cell": {"a": 15.343, "b": 3.552, "c": 7.172, "beta": 102.3}, "sites": [["Ca", "2a", 0, 0, 0], ["Ca", "4i", 0.3326, 0, 0.6411], ["Ca", "4i", 0.3421, 0, 0.2014], ["Pu", "2c", 0, 0, 0.5], ["N", "4i", 0.1578, 0, 0.5782], ["N", "4i", 0.4988, 0, 0.7357]], "relaxed_in": "r²SCAN", "starting_structure": "a calculated one from the Alexandria database"}, "values": {"refractive_index_at_long_wavelengths": 2.93, "electronic_permittivity": 8.56, "refractive_index_at_589_nm": 2.61, "refractive_index_at_589_nm_by_polarisation": {"at 14° from b": 2.29, "at 20° from a": 2.62, "at 28° from c": 2.97}, "birefringence_at_long_wavelengths": 0.473, "birefringence_at_589_nm": 0.678, "abbe_number": null, "onset_of_direct_absorption_at_1_per_μm_eV": 1.03, "onset_above_band_gap_eV": 0.15, "onset_of_direct_absorption_at_10_per_μm_eV": 1.26, "direct_absorption_at_589_nm_per_μm": 15, "efficiency_of_an_ideal_solar_cell_0.5_μm_thick_by_direct_absorption_percent": 25.6}, "ground_state": {"method": "r²SCAN", "program": "dft", "energy_above_hull_meV_per_atom": 46, "magnetic_order": "antiferromagnetic"}, "notes_on_the_results": {"notes": ["Spin–orbit coupling takes much of r²SCAN's gap, so this spectrum, which lacks it, may be far from the real one.", "Every transition is moved up by 0.38 eV, which makes the least direct gap 0.98 eV, as in HSE06. The band gap in HSE06 is 0.88 eV, and without phonons nothing is absorbed between the two.", "The transition across r²SCAN's least direct gap is forbidden or nearly so: its Kane energy 2|p|²/m is under 0.01 eV. No transition at that point up to 3.0 eV higher has a mean Kane energy of 1 eV.", "Some polarisation reaches 1 per μm at 1.01 eV, and at 1.15 eV all of them do, a spread of 0.14 eV. The first polarisation lies at 32° from a and the last at 4° from c, 65° apart.", "Up to 8 eV, the mean ε₂, smoothed by 0.1 eV, has peaks of 6.4 at 1.8 eV and 6.8 at 3.0 eV.", "Light of 589 nm lies above the direct gap, so the index there is the real part of a complex one, which we haven't tested and which can change fast with the wavelength. The mean index rises by 0.0813 from 656 to 486 nm, for an Abbe number of 20.0, which doesn't count, since the crystal absorbs at or near those wavelengths.", "Sunlight (AM1.5G) offers 52.1 mA/cm² above the band gap of 0.88 eV, of which a film 500 nm thick on a mirror, with no reflection at its front, absorbs 47.0 by direct transitions. With only the radiative loss of a perfect absorber with that gap, a film's efficiency would be 25.6%.", "The remaining notes are on the crystal's structure and ground state.", "The ground state's moments on plutonium are the spins alone, without the orbital moments that spin–orbit coupling brings. The real moments on plutonium, and their order, may be quite different, or they may vanish.", "In its magnetic order, a distortion strains the crystal by up to 0.2%, which is averaged out in the structure that is given."]}, "run_times": {"this_property": ["HSE06 single point with band energies, 2 runs (20 atoms, 18 k-points, bands at 8 k-points, spin-polarised): 16 to 30 min each on 16 vCPUs (Intel Xeon).", "PBEsol+U single point, 2 runs (20 atoms, 8 k-points, spin-polarised): 39 to 48 s each on 4 vCPUs (Intel Xeon).", "PBEsol+U search for the lowest filling of the orbitals (20 atoms, 8 k-points, spin-polarised, light settings): 1.7 min on 4 vCPUs (Intel Xeon).", "HSE06 single point with band energies, with its SCF unconverged (20 atoms, 18 k-points, bands at 8 k-points, spin-polarised): 3.8 min on 16 vCPUs (Intel Xeon).", "r²SCAN single point with independent-particle optics, 2 runs (20 atoms, 120 k-points, spin-polarised): 6.0 min (1 k-point for the optics, 102 empty bands) and 45 min (149 empty bands, k·p interpolation between the k-points) on 16 vCPUs (Intel Xeon).", "Together these used 27 vCPU-hours."]}}